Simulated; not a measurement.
{"formula": "LiSrAlF6", "space_group": "P-31c", "property": "effective masses", "method": {"name": "r²SCAN without spin–orbit coupling or phonons, as the bare bands' conductivity masses, averaged over each edge's carriers at 300 K", "program": "The DFT code and BoltzTraP2 26.3.1", "known_error": "We have no test on bands as narrow as its holes', whose masses depend strongly on the functional, and whose real carriers often hop as small polarons, while in our tests the electrons' masses of 12 semiconductors were 8% off HSE06's."}, "notes": ["A carrier's mass is the harmonic mean over directions.", "The distance to the next band is the least at one k-point, among the states within 0.1 eV of the edge.", "Coordinates of k are in the reciprocal axes of the conventional cell.", "The remaining notes are on the crystal's structure and ground state.", "The gap of a halide in r²SCAN is typically 25 to 35% too narrow, by our tests."], "caution": "Some of these results are doubtful; see the notes after them.", "values": {"electron_mass_mₑ": 0.59, "electron_density_of_states_mass_mₑ": 0.59, "effective_density_of_conduction_states_at_300_K_per_cm3": 1.1e+19, "conduction_bottom_at": "Γ", "distance_to_the_next_conduction_band_eV": 1.06, "hole_mass_mₑ": 24, "hole_masses_by_direction_mₑ": {"in the ab plane": 28, "along c": 18}, "hole_density_of_states_mass_mₑ": 32, "effective_density_of_valence_states_at_300_K_per_cm3": 4.6e+21, "valence_top_at": "near k = (0.21, 0.21, 0.33)", "distance_to_the_next_valence_band_eV": 0.0}, "structure": {"cell": {"a": 5.06, "c": 10.293}, "sites": [["Li", "2c", "1/3", "2/3", 0.25], ["Sr", "2b", 0, 0, 0], ["Al", "2d", "2/3", "1/3", 0.25], ["F", "12i", 0.029, 0.3862, 0.6491]], "relaxed_in": "r²SCAN", "starting_structure": "a calculated one from the Materials Project"}, "ground_state": {"method": "r²SCAN", "program": "dft", "energy_above_hull_meV_per_atom": 0, "magnetic_order": "none"}, "notes_on_the_results": {"notes": ["A check of the slopes at some points suggests that the interpolation makes the holes about 12% too heavy.", "The remaining notes are on the crystal's structure and ground state.", "The crystal's relaxation began in space group P2_1/c with 36 atoms in the primitive cell, and ended within 0.03 Å of the higher symmetry of space group P-31c."]}, "run_times": {"this_property": ["r²SCAN single point with band energies, 3 runs (18 atoms, 48 k-points): from 9 s (bands at 1 k-point) to 17 s (bands at 49 k-points) on 4 vCPUs (AMD EPYC), summing to 41 s.", "r²SCAN single point with band energies, 3 runs (18 atoms, 48 k-points): from 11 s to 46 s (both of those: bands at 320 k-points) on 16 vCPUs (AMD EPYC), summing to 71 s.", "BoltzTraP2, band interpolation and Boltzmann transport (18 atoms, 13 bands, 234 irreducible k-points): 10 s on 4 vCPUs (AMD EPYC).", "Together these used 22 vCPU-minutes."]}}